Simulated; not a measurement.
{"formula": "Cs4K2BiAs", "space_group": "P-6m2", "property": "effective masses", "method": {"name": "r²SCAN+rVV10 without spin–orbit coupling or phonons, as the bare bands' conductivity masses, averaged over each edge's carriers at 300 K", "program": "The DFT code and BoltzTraP2 26.3.1"}, "notes": ["A carrier's mass is the harmonic mean over directions.", "The distance to the next band is the least at one k-point, among the states within 0.1 eV of the edge.", "Spin–orbit coupling on its heavy atoms can change the masses markedly.", "The remaining notes are on the crystal's structure and ground state.", "The ground state's two gaps alone don't show whether spin–orbit coupling has inverted the bands.", "Without spin–orbit coupling, the gap in r²SCAN+rVV10 of a compound of Pb, Bi or Po can be far wider than the real one, as it is in PbTe and Bi₂Te₃.", "With spin–orbit coupling a gap in r²SCAN+rVV10 is usually too narrow, unless the bands are inverted, so it needn't be nearer the real one than the gap without."], "caution": "Some of these results are doubtful; see the notes after them.", "values": {"electron_mass_mₑ": 0.19, "electron_masses_by_direction_mₑ": {"in the ab plane": 0.19, "along c": 0.18}, "electron_density_of_states_mass_mₑ": 0.18, "effective_density_of_conduction_states_at_300_K_per_cm3": 1.9e+18, "conduction_bottom_at": "Γ", "distance_to_the_next_conduction_band_eV": 1.6, "hole_mass_mₑ": 2.2, "hole_density_of_states_mass_mₑ": 4.3, "effective_density_of_valence_states_at_300_K_per_cm3": 2.3e+20, "valence_top_at": "M", "distance_to_the_next_valence_band_eV": 0.05}, "structure": {"cell": {"a": 6.096, "c": 11.75}, "sites": [["Cs", "2g", 0, 0, 0.3403], ["Cs", "2h", "1/3", "2/3", 0.1739], ["K", "1e", "2/3", "1/3", 0], ["K", "1f", "2/3", "1/3", 0.5], ["Bi", "1a", 0, 0, 0], ["As", "1d", "1/3", "2/3", 0.5]], "relaxed_in": "r²SCAN+rVV10", "starting_structure": "a calculated one from the Open Quantum Materials Database"}, "ground_state": {"method": "r²SCAN+rVV10", "program": "dft", "energy_above_hull_meV_per_atom": 17, "magnetic_order": "none"}, "notes_on_the_results": {"notes": ["Spin–orbit coupling may invert these bands, which would make these masses false."], "on_the_method": {"known_error": "Spin–orbit coupling takes much of this crystal's gap, so these masses can be far off, which our tests don't cover."}}, "run_times": {"this_property": ["r²SCAN+rVV10 single point with band energies, 2 runs (8 atoms, 75 k-points): 24 s (bands at 13 k-points) and 26 s (bands at 24 k-points) on 4 vCPUs (Intel Xeon).", "r²SCAN+rVV10 single point with band energies, 4 runs (8 atoms, 75 k-points): from 9 s (bands at 51 k-points) to 44 s (bands at 320 k-points) on 16 vCPUs (Intel Xeon), summing to 94 s.", "BoltzTraP2, band interpolation and Boltzmann transport (8 atoms, 6 bands, 170 irreducible k-points): 12 s on 4 vCPUs (AMD EPYC).", "Together these used 29 vCPU-minutes."]}}